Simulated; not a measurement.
{"formula": "K2NdPmTe4", "space_group": "P2/m", "property": "effective masses", "method": {"name": "r²SCAN+rVV10 without spin–orbit coupling or phonons, as the bare bands' conductivity masses, averaged over each edge's carriers at 300 K", "program": "Our DFT code and BoltzTraP2 26.3.1", "known_error": "We have no test with 4f electrons in the core, and in our tests against HSE06 with spin–orbit coupling, r²SCAN's mean masses were 8% off for the electrons of 12 semiconductors and 13% off for the holes of nine, which were mostly too light."}, "notes": ["A carrier's mass is the harmonic mean over directions.", "The distance to the next band is the least at one k-point, among the states within 0.1 eV of the edge.", "Spin–orbit coupling on its heavy atoms can change the masses markedly.", "Real 4f levels, which are left out, can lie within the gap, and then take the place of a band edge.", "Spin–orbit coupling splits a degenerate valence top, and can make the holes' density-of-states mass lighter.", "Coordinates of k are in the reciprocal axes of the conventional cell.", "The remaining notes are on the crystal's structure and ground state.", "Nd and Pm are calculated as trivalent, with their 4f electrons held in the core, so those moments and levels are left out. Their PAW files are pslibrary's, regenerated with an added f projector that was set by agreement with VASP.", "The gap in r²SCAN+rVV10 is typically 20 to 30% too narrow, by our tests.", "With spin–orbit coupling a gap in r²SCAN+rVV10 is usually too narrow, so it needn't be nearer the real one than the gap without.", "The ground state's values with spin–orbit coupling are our DFT code's without it, plus the changes that VASP finds in r²SCAN, since our DFT code can't add it with our PAW files that hold 4f electrons in the core."], "caution": "The crystal's structure or ground state is in some doubt; see the notes after the results.", "structure": {"cell": {"a": 7.914, "b": 4.569, "c": 8.529, "beta": 108.01}, "sites": [["K", "1a", 0, 0, 0], ["K", "1e", 0.5, 0.5, 0], ["Nd", "1f", 0, 0.5, 0.5], ["Pm", "1g", 0.5, 0, 0.5], ["Te", "2m", 0.2408, 0, 0.7182], ["Te", "2n", 0.2623, 0.5, 0.2826]], "relaxed_in": "r²SCAN+rVV10", "starting_structure": "a calculated one from the Alexandria database"}, "values": {"electron_mass_mₑ": 0.49, "electron_masses_by_direction_mₑ": {"along b": 0.42, "at 2° from a": 0.43, "at 2° from the normal to the ab plane": 0.72}, "electron_density_of_states_mass_mₑ": 1.2, "effective_density_of_conduction_states_at_300_K_per_cm3": 3.2e+19, "conduction_bottom_at": "zone-boundary point k = (0.5, 0.5, −0.5)", "distance_to_the_next_conduction_band_eV": 0.01, "hole_mass_mₑ": 0.54, "hole_masses_by_direction_mₑ": {"along b": 0.39, "along a": 0.39, "normal to the ab plane": 2.0}, "hole_density_of_states_mass_mₑ": 1.0, "effective_density_of_valence_states_at_300_K_per_cm3": 2.6e+19, "valence_top_at": "Γ", "distance_to_the_next_valence_band_eV": 0.0}, "ground_state": {"method": "r²SCAN+rVV10", "program": "our DFT code", "energy_above_hull_meV_per_atom": 0, "magnetic_order_without_4f_moments": "none"}, "notes_on_the_results": {"notes": ["The conduction band comes within 0.02 eV of its bottom at Γ too.", "Two bands meet at the valence top, to within 5 meV.", "The remaining notes are on the crystal's structure and ground state.", "The ground state's band edges weren't searched for again with spin–orbit coupling, so its gap with that may be too wide."]}, "run_times": {"this_property": ["Our DFT code, r²SCAN+rVV10 single point with band energies, 6 runs (8 atoms, 32 k-points): from 7 s (bands at 63 k-points) to 23 s (bands at 320 k-points) on 16 vCPUs (Intel Xeon), summing to 88 s.", "BoltzTraP2, band interpolation and Boltzmann transport (8 atoms, 5 bands, 638 irreducible k-points): 32 s on 4 vCPUs (AMD EPYC).", "Together these used 26 vCPU-minutes."]}}